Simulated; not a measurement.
{"formula": "PuBe13", "space_group": "Fm-3c", "property": "magnetic ground state among collinear orders", "method": {"name": "r²SCAN", "program": "dft", "known_error": "On compounds of Ce, Yb and the actinides in our tests, it told rightly whether a magnet has a net moment or is an antiferromagnet in 29 of 41, and gave moments to 30 of 43 that have no magnetic order."}, "notes": ["The moments are spins alone, and a site's is that within a sphere whose radius is about 0.4 of its atom's shortest bond.", "The values with spin–orbit coupling rest on a further run, with no atom moved and the spins started along c. All the others leave it out.", "A partly filled 5f shell has several states in r²SCAN, and a calculation can end in one that is up to 0.1 eV per atom above the lowest, with another gap and another ranking of the magnetic orders. In our tests, r²SCAN's volumes for metals with moments on plutonium ran from 6% too small to 10% too large.", "The moments on plutonium are the spins alone, without the orbital moment, which opposes the spin and is usually as large or larger. The real moments on plutonium, and their order, may be quite different, and in many such metals they vanish. With five 5f electrons plutonium's real moment is about 1 μB at most, and with six it is zero, so a larger spin here doesn't mean a larger real moment.", "DFT can miss strong correlation in the 5f bands of plutonium, so the real states at the Fermi level may be quite different.", "r²SCAN can give a metal moments that are too large, or that the real one lacks, and can choose the wrong order."], "caution": "Some of these results are doubtful; see the notes after them.", "values": {"magnetic_order": "antiferromagnetic", "kind_of_order_is_decided_in_this_method": true, "net_moment_μB_per_formula_unit": 0.0, "site_moments_μB": {"Pu": [4.76, -4.76]}, "with_spin_orbit": {"sizes_of_spin_moments_μB": {"Pu": 4.5}}, "without_it_on_the_same_k_points": {"sizes_of_spin_moments_μB": {"Pu": 4.75}}, "list_of_orders_from_another_structure_or_filling": [{"order": "spins opposed in half of the Pu–Pu pairs at 5.12 Å", "energy_meV_per_magnetic_atom": -131}, {"order": "spins opposed in 1/3 of the Pu–Pu pairs at 5.12 Å", "energy_meV_per_magnetic_atom": -103}, {"order": "spins opposed in 2/3 of the Pu–Pu pairs at 5.12 Å", "energy_meV_per_magnetic_atom": -102}, {"order": "the ground state's order (spins opposed in all of the Pu–Pu pairs at 5.12 Å)", "energy_meV_per_magnetic_atom": -24}, {"order": "parallel spins", "energy_meV_per_magnetic_atom": 0}]}, "structure": {"cell": {"a": 10.235}, "sites": [["Pu", "8a", 0.25, 0.25, 0.25], ["Be", "8b", 0, 0, 0], ["Be", "96i", 0, 0.1138, 0.176]], "relaxed_in": "r²SCAN", "starting_structure": "a calculated one from the Materials Project"}, "ground_state": {"method": "r²SCAN", "program": "dft", "energy_above_hull_meV_per_atom": 0}, "notes_on_the_results": {"notes": ["By their coarse meshes of k-points, the list's energies can be several meV off.", "Spins are opposed in all of the Pu–Pu pairs at 5.12 Å and in none at 7.24 Å. The spins form alternating (111) layers, 3.0 Å apart.", "This is the lowest state found from five collinear starts. The list's distances and energies, per Pu, are from rougher runs with fewer k-points, on the structure to which parallel spins first relaxed. With the two compared states relaxed and with the full k-points, this state lies 4.6 meV per Pu below parallel spins. The order that is lowest in the list ends 11.5 meV per Pu above this one.", "Parallel spins gain 141 meV per Pu by a distortion that changes the crystal's symmetry, to which an opposed order led, and the comparison allows for that. Much of that gain may come from another filling of the f orbitals, and not from the atoms' moves.", "The list is from before parallel spins gained 141 meV per Pu, so its differences hold much of that gain, and aren't couplings of the spins."]}}